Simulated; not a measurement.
{"formula": "CsClO4", "space_group": "Pnma", "property": "infrared spectrum", "method": {"name": "r²SCAN, from the harmonic vibrations at Γ and the Born charges", "program": "dft", "known_error": "In our tests of r²SCAN on 200 measured infrared and Raman lines of 41 crystals, half of the frequencies were within 1.6% and nine in ten within 7%, soft ones worst, but no intensity was compared with a measurement."}, "notes": ["By symmetry, the optical modes are 11Ag + 7B1g + 11B2g + 7B3g, seen in Raman spectra alone; 10B1u + 6B2u + 10B3u, seen in infrared spectra alone; and 7Au, seen in neither.", "Only a few kinds of bond are examined in naming a mode's motion, so it may also stretch others.", "The lines are at their harmonic, transverse frequencies. Stability away from Γ wasn't calculated. Intensities are areas, averaged over directions and for a mole of the formula as it's written. A relative one has the largest as 100, and is null where symmetry forbids the line. Brackets give the direction of the field that is absorbed. Only the main shares of the kinetic energy are given.", "The remaining notes are on the crystal's structure and ground state.", "The gap in r²SCAN is typically 20 to 30% too narrow, by our tests."], "caution": "Some of these results are doubtful; see the notes after them.", "structure": {"cell": {"a": 9.943, "b": 5.951, "c": 7.856}, "sites": [["Cs", "4c", 0.187, 0.25, 0.1621], ["Cl", "4c", 0.0603, 0.25, 0.6962], ["O", "4c", 0.1644, 0.25, 0.5674], ["O", "4c", 0.4288, 0.25, 0.8815], ["O", "8d", 0.0752, 0.0515, 0.8026]], "relaxed_in": "r²SCAN", "starting_structure": "a calculated one from the Materials Project"}, "values": {"infrared_active_lines": 26, "strongest_line_cm-1": 1079, "its_intensity_km_per_mol": 657, "total_intensity_km_per_mol": 2111, "highest_polar_longitudinal_frequency_cm-1": 1184, "lines": [{"frequency_cm-1": 23, "symmetry": "Ag", "relative_intensity": null, "raman_active": true, "kinetic_energy": "O 56%, Cs 25%, Cl 18%"}, {"frequency_cm-1": 31, "symmetry": "Au", "relative_intensity": null, "raman_active": false, "kinetic_energy": "O 45%, Cs 43%"}, {"frequency_cm-1": 37, "symmetry": "Ag", "relative_intensity": null, "raman_active": true, "kinetic_energy": "Cs 77%, O 16%"}, {"frequency_cm-1": 38, "symmetry": "B3g", "relative_intensity": null, "raman_active": true, "kinetic_energy": "Cs 75%, O 21%"}, {"frequency_cm-1": 40, "symmetry": "B1g", "relative_intensity": null, "raman_active": true, "kinetic_energy": "Cs 72%, O 18%"}, {"frequency_cm-1": 43, "symmetry": "B2g", "relative_intensity": null, "raman_active": true, "kinetic_energy": "Cs 64%, O 23%"}, {"frequency_cm-1": 43, "symmetry": "B3u (∥ a)", "relative_intensity": 0, "raman_active": false, "kinetic_energy": "O 72%, Cl 17%"}, {"frequency_cm-1": 49, "symmetry": "B3u (∥ a)", "relative_intensity": 0, "raman_active": false, "kinetic_energy": "Cs 65%, O 28%"}, {"frequency_cm-1": 51, "symmetry": "Ag", "relative_intensity": null, "raman_active": true, "kinetic_energy": "Cs 55%, O 43%"}, {"frequency_cm-1": 54, "symmetry": "B2u (∥ b)", "relative_intensity": 3, "raman_active": false, "kinetic_energy": "O 62%, Cs 26%"}, {"frequency_cm-1": 57, "symmetry": "Au", "relative_intensity": null, "raman_active": false, "kinetic_energy": "Cs 50%, O 36%"}, {"frequency_cm-1": 57, "symmetry": "B1u (∥ c)", "relative_intensity": 1, "raman_active": false, "kinetic_energy": "O 55%, Cs 34%"}, {"frequency_cm-1": 58, "symmetry": "B2g", "relative_intensity": null, "raman_active": true, "kinetic_energy": "O 78%, Cl 21%", "motion": "shifts ClO₄ groups"}, {"frequency_cm-1": 69, "symmetry": "B1u (∥ c)", "relative_intensity": 0, "raman_active": false, "kinetic_energy": "Cs 71%, O 22%"}, {"frequency_cm-1": 70, "symmetry": "B3g", "relative_intensity": null, "raman_active": true, "kinetic_energy": "O 59%, Cl 22%, Cs 19%", "motion": "shifts ClO₄ groups"}, {"frequency_cm-1": 72, "symmetry": "B1g", "relative_intensity": null, "raman_active": true, "kinetic_energy": "O 68%, Cs 17%, Cl 15%"}, {"frequency_cm-1": 79, "symmetry": "B2g", "relative_intensity": null, "raman_active": true, "kinetic_energy": "Cs 83%"}, {"frequency_cm-1": 82, "symmetry": "B3u (∥ a)", "relative_intensity": 0, "raman_active": false, "kinetic_energy": "O 41%, Cs 41%, Cl 19%"}, {"frequency_cm-1": 82, "symmetry": "Ag", "relative_intensity": null, "raman_active": true, "kinetic_energy": "O 52%, Cl 29%, Cs 19%", "motion": "shifts ClO₄ groups"}, {"frequency_cm-1": 84, "symmetry": "B1u (∥ c)", "relative_intensity": 3, "raman_active": false, "kinetic_energy": "O 43%, Cs 33%, Cl 24%", "motion": "shifts ClO₄ groups"}, {"frequency_cm-1": 87, "symmetry": "B2g", "relative_intensity": null, "raman_active": true, "kinetic_energy": "Cs 48%, O 34%, Cl 17%"}, {"frequency_cm-1": 92, "symmetry": "B3g", "relative_intensity": null, "raman_active": true, "kinetic_energy": "O 89%", "motion": "turns ClO₄ groups"}, {"frequency_cm-1": 93, "symmetry": "B1g", "relative_intensity": null, "raman_active": true, "kinetic_energy": "O 83%", "motion": "turns ClO₄ groups"}, {"frequency_cm-1": 98, "symmetry": "Au", "relative_intensity": null, "raman_active": false, "kinetic_energy": "O 91%", "motion": "turns ClO₄ groups"}, {"frequency_cm-1": 101, "symmetry": "B3g", "relative_intensity": null, "raman_active": true, "kinetic_energy": "O 96%", "motion": "turns ClO₄ groups"}, {"frequency_cm-1": 103, "symmetry": "B1g", "relative_intensity": null, "raman_active": true, "kinetic_energy": "O 96%", "motion": "turns ClO₄ groups"}, {"frequency_cm-1": 103, "symmetry": "B2u (∥ b)", "relative_intensity": 2, "raman_active": false, "kinetic_energy": "O 79%", "motion": "turns ClO₄ groups"}, {"frequency_cm-1": 106, "symmetry": "B2g", "relative_intensity": null, "raman_active": true, "kinetic_energy": "O 82%, Cl 15%", "motion": "turns ClO₄ groups"}, {"frequency_cm-1": 107, "symmetry": "Au", "relative_intensity": null, "raman_active": false, "kinetic_energy": "O 93%", "motion": "turns ClO₄ groups"}, {"frequency_cm-1": 108, "symmetry": "B2u (∥ b)", "relative_intensity": 0, "raman_active": false, "kinetic_energy": "O 96%", "motion": "turns ClO₄ groups"}, {"frequency_cm-1": 110, "symmetry": "B3u (∥ a)", "relative_intensity": 4, "raman_active": false, "kinetic_energy": "O 61%, Cs 25%"}, {"frequency_cm-1": 110, "symmetry": "Ag", "relative_intensity": null, "raman_active": true, "kinetic_energy": "O 62%, Cs 24%"}, {"frequency_cm-1": 114, "symmetry": "B1u (∥ c)", "relative_intensity": 0, "raman_active": false, "kinetic_energy": "O 80%, Cl 15%"}, {"frequency_cm-1": 454, "symmetry": "B2g", "relative_intensity": null, "raman_active": true, "kinetic_energy": "O 100%", "motion": "bends ClO₄ groups"}, {"frequency_cm-1": 454, "symmetry": "Ag", "relative_intensity": null, "raman_active": true, "kinetic_energy": "O 100%", "motion": "bends ClO₄ groups"}, {"frequency_cm-1": 454, "symmetry": "B1u (∥ c)", "relative_intensity": 0, "raman_active": false, "kinetic_energy": "O 100%", "motion": "bends ClO₄ groups"}, {"frequency_cm-1": 458, "symmetry": "B3g", "relative_intensity": null, "raman_active": true, "kinetic_energy": "O 100%", "motion": "bends ClO₄ groups"}, {"frequency_cm-1": 458, "symmetry": "B3u (∥ a)", "relative_intensity": 0, "raman_active": false, "kinetic_energy": "O 100%", "motion": "bends ClO₄ groups"}, {"frequency_cm-1": 458, "symmetry": "B1g", "relative_intensity": null, "raman_active": true, "kinetic_energy": "O 100%", "motion": "bends ClO₄ groups"}, {"frequency_cm-1": 459, "symmetry": "Au", "relative_intensity": null, "raman_active": false, "kinetic_energy": "O 100%", "motion": "bends ClO₄ groups"}, {"frequency_cm-1": 460, "symmetry": "B2u (∥ b)", "relative_intensity": 0, "raman_active": false, "kinetic_energy": "O 100%", "motion": "bends ClO₄ groups"}, {"frequency_cm-1": 614, "symmetry": "B2u (∥ b)", "relative_intensity": 8, "raman_active": false, "kinetic_energy": "O 79%, Cl 21%", "motion": "bends ClO₄ groups"}, {"frequency_cm-1": 614, "symmetry": "Au", "relative_intensity": null, "raman_active": false, "kinetic_energy": "O 79%, Cl 21%", "motion": "bends ClO₄ groups"}, {"frequency_cm-1": 615, "symmetry": "B3u (∥ a)", "relative_intensity": 0, "raman_active": false, "kinetic_energy": "O 79%, Cl 21%", "motion": "bends ClO₄ groups"}, {"frequency_cm-1": 616, "symmetry": "B1u (∥ c)", "relative_intensity": 6, "raman_active": false, "kinetic_energy": "O 79%, Cl 21%", "motion": "bends ClO₄ groups"}, {"frequency_cm-1": 618, "symmetry": "B1g", "relative_intensity": null, "raman_active": true, "kinetic_energy": "O 80%, Cl 20%", "motion": "bends ClO₄ groups"}, {"frequency_cm-1": 618, "symmetry": "B3g", "relative_intensity": null, "raman_active": true, "kinetic_energy": "O 80%, Cl 20%", "motion": "bends ClO₄ groups"}, {"frequency_cm-1": 618, "symmetry": "Ag", "relative_intensity": null, "raman_active": true, "kinetic_energy": "O 80%, Cl 20%", "motion": "bends ClO₄ groups"}, {"frequency_cm-1": 621, "symmetry": "B2g", "relative_intensity": null, "raman_active": true, "kinetic_energy": "O 81%, Cl 19%", "motion": "bends ClO₄ groups"}, {"frequency_cm-1": 622, "symmetry": "Ag", "relative_intensity": null, "raman_active": true, "kinetic_energy": "O 79%, Cl 21%", "motion": "bends ClO₄ groups"}, {"frequency_cm-1": 623, "symmetry": "B3u (∥ a)", "relative_intensity": 7, "raman_active": false, "kinetic_energy": "O 79%, Cl 21%", "motion": "bends ClO₄ groups"}, {"frequency_cm-1": 627, "symmetry": "B2g", "relative_intensity": null, "raman_active": true, "kinetic_energy": "O 80%, Cl 20%", "motion": "bends ClO₄ groups"}, {"frequency_cm-1": 630, "symmetry": "B1u (∥ c)", "relative_intensity": 0, "raman_active": false, "kinetic_energy": "O 82%, Cl 18%", "motion": "bends ClO₄ groups"}, {"frequency_cm-1": 945, "symmetry": "B1u (∥ c)", "relative_intensity": 0, "raman_active": false, "kinetic_energy": "O 100%", "motion": "stretches Cl–O symmetrically"}, {"frequency_cm-1": 945, "symmetry": "B3u (∥ a)", "relative_intensity": 0, "raman_active": false, "kinetic_energy": "O 100%", "motion": "stretches Cl–O symmetrically"}, {"frequency_cm-1": 945, "symmetry": "Ag", "relative_intensity": null, "raman_active": true, "kinetic_energy": "O 100%", "motion": "stretches Cl–O symmetrically"}, {"frequency_cm-1": 945, "symmetry": "B2g", "relative_intensity": null, "raman_active": true, "kinetic_energy": "O 100%", "motion": "stretches Cl–O symmetrically"}, {"frequency_cm-1": 1079, "symmetry": "B2u (∥ b)", "relative_intensity": 100, "raman_active": false, "kinetic_energy": "O 56%, Cl 44%", "motion": "stretches Cl–O antisymmetrically"}, {"frequency_cm-1": 1079, "symmetry": "Au", "relative_intensity": null, "raman_active": false, "kinetic_energy": "O 56%, Cl 44%", "motion": "stretches Cl–O antisymmetrically"}, {"frequency_cm-1": 1090, "symmetry": "B1g", "relative_intensity": null, "raman_active": true, "kinetic_energy": "O 56%, Cl 44%", "motion": "stretches Cl–O antisymmetrically"}, {"frequency_cm-1": 1092, "symmetry": "B3g", "relative_intensity": null, "raman_active": true, "kinetic_energy": "O 56%, Cl 44%", "motion": "stretches Cl–O antisymmetrically"}, {"frequency_cm-1": 1099, "symmetry": "B1u (∥ c)", "relative_intensity": 93, "raman_active": false, "kinetic_energy": "O 56%, Cl 44%", "motion": "stretches Cl–O antisymmetrically"}, {"frequency_cm-1": 1104, "symmetry": "Ag", "relative_intensity": null, "raman_active": true, "kinetic_energy": "O 56%, Cl 44%", "motion": "stretches Cl–O antisymmetrically"}, {"frequency_cm-1": 1104, "symmetry": "B3u (∥ a)", "relative_intensity": 0, "raman_active": false, "kinetic_energy": "O 56%, Cl 44%", "motion": "stretches Cl–O antisymmetrically"}, {"frequency_cm-1": 1125, "symmetry": "Ag", "relative_intensity": null, "raman_active": true, "kinetic_energy": "O 56%, Cl 44%", "motion": "stretches Cl–O antisymmetrically"}, {"frequency_cm-1": 1125, "symmetry": "B2g", "relative_intensity": null, "raman_active": true, "kinetic_energy": "O 56%, Cl 44%", "motion": "stretches Cl–O antisymmetrically"}, {"frequency_cm-1": 1133, "symmetry": "B3u (∥ a)", "relative_intensity": 90, "raman_active": false, "kinetic_energy": "O 56%, Cl 44%", "motion": "stretches Cl–O antisymmetrically"}, {"frequency_cm-1": 1139, "symmetry": "B2g", "relative_intensity": null, "raman_active": true, "kinetic_energy": "O 55%, Cl 45%", "motion": "stretches Cl–O antisymmetrically"}, {"frequency_cm-1": 1180, "symmetry": "B1u (∥ c)", "relative_intensity": 0, "raman_active": false, "kinetic_energy": "O 55%, Cl 45%", "motion": "stretches Cl–O antisymmetrically"}]}, "ground_state": {"method": "r²SCAN", "program": "dft", "energy_above_hull_meV_per_atom": 16, "magnetic_order": "none"}, "notes_on_the_results": {"notes": ["The second strongest line, at 1099 cm⁻¹, is 93% as strong as the strongest, so a small error could make them change places.", "The Born charges, as means over directions and each element's atoms, are 1.35 for Cs, 3.26 for Cl and −1.15 for O. A line's dipole needn't follow from the mean Born charges, since their principal values run from −1.96 to −0.67 for O.", "The lowest vibration at Γ, at 23 cm⁻¹, is too near zero to tell whether the crystal would distort."]}, "run_times": {"this_property": ["r²SCAN DFPT Γ-point phonons, permittivity and Born charges with their ground state (24 atoms, 24 k-points, further k-points of its own for the field's response): 52 s on 16 vCPUs (AMD EPYC)."]}}